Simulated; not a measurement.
{"formula": "Hg2NbCl5", "space_group": "I4mm", "property": "Bader charges", "method": {"name": "r²SCAN+rVV10, with Bader's analysis of the density", "program": "our DFT code", "known_error": "In our tests on over 100 crystals, our DFT code's and VASP's mean charges of an element differed by 0.01 e in the median, and by about 0.3 e at most, in perchlorates, where our DFT code's match a calculation with all the electrons."}, "notes": ["Sites are numbered by element in the order of the structure's list, and are given only where an element's atoms differ by 0.05 e or more.", "A Bader charge is not an oxidation state: in a salt it's usually smaller, and in an alloy it also counts how the atoms share the space.", "Our own script averages the atoms' charges, and gives any maximum of the density on a bond between two like atoms of a non-metal or metalloid to those atoms.", "Electrons between the atoms, as in an electride, count as an atom's unless the density has a maximum there.", "The values leave out spin–orbit coupling.", "The remaining notes are on the crystal's structure and ground state.", "Without a U, r²SCAN+rVV10 can turn an insulating oxide or halide with moments into a metal.", "r²SCAN+rVV10 can give a metal moments that are too large, or that the real one lacks, and can choose the wrong order."], "structure": {"cell": {"a": 8.996, "c": 5.588}, "sites": [["Hg", "4b", 0, 0.5, 0], ["Nb", "2a", 0, 0, 0.1959], ["Cl", "2a", 0, 0, 0.5983], ["Cl", "8c", 0.1781, 0.1781, 0.0923]], "relaxed_in": "r²SCAN+rVV10", "starting_structure": "a calculated one from the Alexandria database"}, "values": {"mean_charges_e": {"Hg": 0.23, "Nb": 2.24, "Cl": -0.54}, "charges_of_unlike_sites_e": {"Cl1": -0.5, "Cl2": -0.55}, "mean_basin_volumes_Å3": {"Hg": 32.7, "Nb": 12.4, "Cl": 29.7}}, "ground_state": {"method": "r²SCAN+rVV10", "program": "our DFT code", "energy_above_hull_meV_per_atom": 77, "magnetic_order": "antiferromagnetic"}, "run_times": {"this_property": ["Our DFT code, r²SCAN+rVV10 single point with Bader charges (16 atoms, 192 k-points, spin-polarised): 1.7 min on 16 vCPUs (Intel Xeon)."]}}